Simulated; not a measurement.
{"formula": "GdH2Cl", "space_group": "R-3m", "property": "band gap", "method": {"name": "HSE06, without phonons or spin–orbit coupling", "program": "dft", "known_error": "In our tests on 150 semiconductors to which it gave 1 to 4 eV, HSE06 missed the measured gap by 0.3 eV on average, and was up to about 1 eV too narrow in ionic ones."}, "notes": ["Whether the gap is direct is judged in the zone of the magnetic cell, which is twice as large as the crystal's primitive cell and folds its bands.", "HSE06 with spin–orbit coupling isn't set up here for magnets.", "The remaining notes are on the crystal's structure and ground state.", "r²SCAN+rVV10 can choose the wrong magnetic order, or give one to a crystal that really has none."], "values": {"band_gap_eV": 2.54, "gap_type": "indirect", "least_direct_gap_eV": 2.87, "band_gap_with_spin_orbit_eV": null}, "structure": {"cell": {"a": 3.743, "c": 29.326}, "sites": [["Gd", "6c", 0, 0, 0.1109], ["H", "6c", 0, 0, 0.1874], ["H", "6c", 0, 0, 0.4522], ["Cl", "6c", 0, 0, 0.2829]], "relaxed_in": "r²SCAN+rVV10", "starting_structure": "a calculated one, made by putting other elements into a structure from the Materials Project or the Crystallography Open Database and relaxing it with the learned potential PET-OMat"}, "ground_state": {"method": "r²SCAN+rVV10", "program": "dft", "energy_above_hull_meV_per_atom": 0, "band_gap_eV": 1.84, "magnetic_order": "antiferromagnetic"}, "run_times": {"this_property": ["HSE06 single point with band energies (16 atoms, 32 k-points, bands at 4 k-points, spin-polarised): 35 s on 16 vCPUs (AMD EPYC)."]}}